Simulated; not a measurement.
{"formula": "InCmS3", "space_group": "Pmc2_1", "property": "refractive index and optical absorption", "method": {"name": "r²SCAN by independent particles, moved to HSE06's gap, without excitons, local fields, phonons or spin–orbit coupling", "program": "dft", "known_error": "We have no test on magnets, and in our tests on 54 other crystals with direct gaps over 1.2 eV, it missed the refractive index measured below the gap by 3% on average."}, "notes": ["In a magnet one shift for all transitions is crude, and those within an ion's own shell, which colour many such crystals, are missing. If p, d or f levels of Cm form a band edge, spin–orbit coupling mixes them, which can brighten a weak or forbidden transition, though not one that parity forbids, and can shrink the spread between polarisations. r²SCAN misplaces the f levels of Cm, so the transitions from or to them are unreliable.", "The onsets share the error of HSE06's gap. We have no test on such magnets, and in our tests on four magnetic dioxides of actinides HSE06 missed the measured gap by 0.3 eV on average.", "The remaining notes are on the crystal's structure and ground state.", "Nearly all the compounds of Cm from which the hull is built are copies of like elements' compounds, so a missing competing phase is likelier than usual.", "The gap in r²SCAN is typically 20 to 30% too narrow, by our tests.", "r²SCAN can choose the wrong magnetic order, or give one to a crystal that really has none."], "values": {"refractive_index_at_long_wavelengths": 2.67, "electronic_permittivity": 7.12, "refractive_index_at_589_nm": 2.92, "refractive_index_at_589_nm_by_polarisation": {"along a": 2.85, "along b": 2.96, "along c": 2.95}, "birefringence_at_long_wavelengths": 0.054, "birefringence_at_589_nm": 0.114, "abbe_number": null, "onset_of_direct_absorption_at_1_per_μm_eV": 2.41, "onset_above_band_gap_eV": 0.06, "onset_of_direct_absorption_at_10_per_μm_eV": 2.99, "direct_absorption_at_589_nm_per_μm": 0, "efficiency_of_an_ideal_solar_cell_0.5_μm_thick_by_direct_absorption_percent": 13.9}, "structure": {"cell": {"a": 4.019, "b": 8.391, "c": 6.925}, "sites": [["In", "2a", 0, 0.1523, 0], ["Cm", "2b", 0.5, 0.3872, 0.4351], ["S", "2a", 0, 0.1328, 0.3673], ["S", "2a", 0, 0.4634, 0.1533], ["S", "2b", 0.5, 0.2515, 0.8246]], "relaxed_in": "r²SCAN", "starting_structure": "a guess, made by putting other elements into another crystal's structure, with its cell estimated from like compounds, by learned potentials and a fit to DFT's volumes"}, "ground_state": {"method": "r²SCAN", "program": "dft", "energy_above_hull_meV_per_atom": 19, "magnetic_order": "antiferromagnetic"}, "notes_on_the_results": {"notes": ["Every transition is moved up by 0.51 eV, which makes the least direct gap 2.35 eV, as in HSE06. That is also its band gap, to within 0.02 eV.", "The transition across r²SCAN's least direct gap is weak: its Kane energy 2|p|²/m is 1.00 eV, as a mean over polarisations (0.00 along a, 2.7 along b and 0.25 along c). That is summed over the 2 transitions within about 0.03 eV of the lowest. The first transition at that point whose mean Kane energy is 1 eV or more lies 0.22 eV higher.", "Some polarisation reaches 1 per μm at 2.38 eV, and at 2.82 eV all of them do, a spread of 0.43 eV. By axis, it is first reached at 2.82 eV along a, 2.39 eV along b and 2.38 eV along c.", "Up to 9 eV, the mean ε₂, smoothed by 0.1 eV, has a peak of 9.8 at 6.5 eV.", "The mean index rises by 0.3084 from 656 to 486 nm, for an Abbe number of 6.2, which doesn't count, since the crystal absorbs at or near those wavelengths.", "Sunlight (AM1.5G) offers 8.3 mA/cm² above the band gap of 2.34 eV, of which a film 500 nm thick on a mirror, with no reflection at its front, absorbs 7.4. With only the radiative loss of a perfect absorber with that gap, a film's efficiency would be 13.9%."]}, "run_times": {"this_property": ["HSE06 single point with band energies (20 atoms, 18 k-points, bands at 6 k-points, spin-polarised): 12 min on 16 vCPUs (Intel Xeon).", "r²SCAN single point with independent-particle optics, 2 runs (20 atoms, 100 k-points, spin-polarised): 1.8 min (1 k-point for the optics, 82 empty bands) and 24 min (135 empty bands, k·p interpolation between the k-points) on 16 vCPUs (Intel Xeon).", "Together these used 10 vCPU-hours."]}}